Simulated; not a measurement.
{"formula": "PbTe", "space_group": "Fm-3m", "property": "point defect", "of": {"defect": "O on Te's site"}, "method": {"name": "HSE06 supercell at one k-point, with the atoms held where r²SCAN+rVV10 left them after a search in PBEsol, and corrected for its size", "program": "VASP 6.6.1, with our DFT code for the band gap and the permittivities, and pydefect 0.10.1 for the correction", "known_error": "This sort of defect wasn't checked systematically, but donors' levels deeper than 0.1 eV were 0.3 eV from measured ones on average, and anion vacancies' 0.5 eV."}, "notes": ["Charges from +2 to −2 were calculated, in a supercell of 54 atoms whose images lie 13.8 Å apart. There, at one mean-value k-point, away from Γ, VASP relaxed 15 defect structures with PBEsol, and then, with r²SCAN+rVV10, the best at each charge that the defect held. A relaxation stops, often at its first step in the second functional, once it is predicted to gain under 4 meV more in the first or 8 meV in the second, and that gain is counted. One that runs out of steps may have up to 50 meV left. The size correction (after Kumagai and Oba) uses a static permittivity of over 200.", "An electron that might trap itself beside it wasn't sought. Only the nearest neighbours are listed, so longer bonds may be left out.", "The remaining notes are on the crystal's structure and ground state.", "The ground state's two gaps alone don't show whether spin–orbit coupling has inverted the bands.", "Without spin–orbit coupling, the gap in r²SCAN+rVV10 of a compound of Pb, Bi or Po can be far wider than the real one, as it is in PbTe and Bi₂Te₃.", "With spin–orbit coupling a gap in r²SCAN+rVV10 is usually too narrow, unless the bands are inverted, so it needn't be nearer the real one than the gap without."], "values": {"host_band_gap_eV": 1.15, "stable_charges": [0], "transition_levels": []}, "structure": {"cell": {"a": 6.49}, "sites": [["Pb", "4a", 0, 0, 0], ["Te", "4b", 0.5, 0.5, 0.5]], "relaxed_in": "r²SCAN+rVV10", "starting_structure": "a calculated one from the Materials Project"}, "ground_state": {"method": "r²SCAN+rVV10", "program": "our DFT code", "energy_above_hull_meV_per_atom": 0, "magnetic_order": "none"}, "repeats": [{"of": "the study of a defect in HSE06", "report": ["Our DFT code repeated one HSE06 run for each charge that counts, on the structure that was picked from VASP's runs, with its own PAW files. Counting from the valence-band top, it has (0/−2) at 1.14 eV, where VASP has no level in the gap. VASP's values are in brackets. The gap, the step from the supercell's k-point to the true valence-band top and the permittivity weren't repeated. Our DFT code's orbitals weren't examined, so VASP's runs decide which states count.", "VASP finds no donor level, and the states that our DFT code repeated give none."], "run_times": {"this_calculation": ["Our DFT code, HSE06 single point, 4 runs (54 atoms, 1 k-point): from 1.8 min to 4.7 min (spin-polarised, charged cell) on 16 vCPUs (AMD EPYC), summing to 12 min.", "pydefect, finite-size charge corrections, 2 runs: 2 s each on 4 vCPUs (AMD EPYC).", "Our DFT code, r²SCAN+rVV10 single point with band energies (2 atoms, 7×7×7 k-mesh, bands at 26 k-points): 4 s on 4 vCPUs (AMD EPYC).", "Together these used 3.3 vCPU-hours."]}}], "notes_on_the_results": {"notes": ["VASP then ran HSE06 on three of the defect's structures and on the perfect cell, with the atoms held. Those are the states that were stable in r²SCAN or might become so, and the hybrid hasn't tested any other charge. The valence-band top is the perfect cell's highest level, moved by r²SCAN's step from its k-point to the true top, and the gap of 1.1 eV is HSE06's by our DFT code. These values leave out spin–orbit coupling, which narrows the ground state's gap by 0.93 eV.", "The defect is neutral at every Fermi level, with no level found in the gap. No positive state was found to be stable in the gap. No negative state was found to be stable in the gap (though −2 misses by under 0.01 eV).", "Counting from the valence-band top, the study from r²SCAN+rVV10's energies, in the same gap, has (0/−2) at 1.02 eV.", "At a charge of 0, it has 3 Pb at 2.28 to 2.33 Å, where Te had 6 Pb at 3.25 Å (of which 3 Pb are now 4.04 to 4.18 Å away), and lies 0.9 Å off the site.", "The remaining notes are on the crystal's structure and ground state.", "The crystal's relaxation began in space group Pnma with 8 atoms in the primitive cell, and ended within 0.03 Å of the higher symmetry of space group Fm-3m."]}, "run_times": {"this_property": ["Our DFT code, r²SCAN single point, 2 runs (2 atoms): 5 s (5×5×5 k-mesh) and 5 s (8×8×8 k-mesh) on 4 vCPUs (AMD EPYC).", "Our DFT code, r²SCAN single point with band energies, 3 runs (2 atoms): from 5 s (7×7×7 k-mesh, bands at 4 k-points) to 6 s (5×5×5 k-mesh, bands at 13 k-points) on 4 vCPUs (AMD EPYC), summing to 17 s.", "Our DFT code, HSE06 single point with band energies (2 atoms, 6×6×6 k-mesh, bands at 1 k-point): 8 s on 16 vCPUs (AMD EPYC).", "Our DFT code, r²SCAN DFPT Γ-point phonons, permittivity and Born charges with their ground state (2 atoms, 7×7×7 k-mesh, 11×11×11 k-mesh for the density and further k-points of its own for the field's response): 56 s on 4 vCPUs (AMD EPYC).", "Our DFT code, r²SCAN DFPT Γ-point phonons with their ground state (2 atoms, 11×11×11 k-mesh): 16 s on 4 vCPUs (AMD EPYC).", "pydefect, finite-size charge corrections, 19 runs: 1 to 2 s each on 4 vCPUs (AMD EPYC), summing to 32 s.", "Its runs, timed or not, include those on the perfect crystal, and the semilocal search for the defect's structures."]}}